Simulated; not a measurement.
{"material": "amorphous Ge₂₄As₂₂S₂₉Se₂₅", "family": "selector and phase-change alloys", "design": {"base": "Ge", "second": "As", "second_percent": 22, "third": "S", "third_percent": 29, "fourth": "Se", "fourth_percent": 25}, "nominal_atomic_percent": {"As": 22.0, "Ge": 24.0, "S": 29.0, "Se": 25.0}, "method": "One cell of this glass, which learned potentials quenched from the melt and DFT then relaxed. One cell's values scatter about the glass's. The melts were cooled under a load, which was chosen to bring six trial glasses near their measured densities. So fast a quench leaves more disorder than a real glass has, and the composition may really crystallise or unmix. VASP then calculated the cells in r²SCAN+rVV10 at one k-point, without spin. A cell counts as relaxed if no force is over 0.15 eV/Å. A learned potential proposes how the ions follow a strain or a field, and directions in which it slides are pinned. That can leave one cell's modulus a fifth too high. The moduli are Voigt's averages, an upper bound. Neighbours are counted within 0.4 Å of the sum of their covalent radii but not across four-membered rings, and their means are over the atoms. The mean bond length averages each kind of bond's median. The formation energy is from the elements' crystals and molecules, whose runs had their own cutoff and k-meshes, with no correction. The electrons' responses are plain r²SCAN's. The spectrum is of independent electrons on a finer mesh, with the empty bands raised by HSE06's shift. Tauc's line is fitted where α is 100,000 to 400,000 per cm. The index is at 1550 nm, from that spectrum alone. The index leaves out the defects' absorption, below the Tauc gap or under 0.25 eV in r²SCAN. A nearly gapless cell's index can be a fifth from the others'.", "check_against_measurements": {"summary": "Against measurements on chalcogenide films and glasses, this method's mean error, and its root-mean-square error in a change, were: density 3% low and 4% (32 cases, and 1 with no value); Young's modulus 14% low and 20% (32 cases); index 7% high and 11% (18 cases); dielectric constant κ 4% high and 24% (8 cases, and 2 with no value); Tauc gap 22% low and 29% (27 cases). Over amorphous materials of all sorts, they were 1% high and 2% for 50 bond lengths, and 1% high and 13% for 53 coordination numbers. Between like materials the Tauc gap did no better than predicting no change. There were too few cases to judge dielectric constant κ. No formation energy or thermal conductivity was compared.", "properties": {"density": {"bar": "met", "least_change_taken_as_resolved": "10%"}, "Young's modulus": {"bar": "missed, with an error in a change of 20%, against a bar of 13% and 44% for predicting no change", "least_change_taken_as_resolved": "22%"}, "refractive index": {"bar": "missed, with an error in a change of 11%, against a bar of 3.5% and 22% for predicting no change", "least_change_taken_as_resolved": "13%"}, "mean bond length": {"bar": "missed, with an error in a change of 2.7% among films, against a bar of 2% and 22% for predicting no change", "least_change_taken_as_resolved": "4%"}, "mean coordination number": {"bar": "missed, with an error in a change of 13% (15% among films), against a bar of 10% and 69% for predicting no change", "least_change_taken_as_resolved": "17%"}}, "failed": {"Tauc gap, between like materials": "an error in a change of 29%, against a bar of 9% and 24% for predicting no change"}}, "atoms_in_the_cell": {"As": 22, "Ge": 24, "S": 29, "Se": 25}, "density_g_per_cm3": 3.695, "youngs_modulus_gpa": 19.003, "mean_coordination": 2.68, "mean_bond_length_angstrom": 2.348, "formation_energy_ev_per_atom": -0.142, "static_dielectric_constant": 8.998, "refractive_index": 2.565, "tauc_gap_ev": 1.665, "bulk_modulus_gpa": 13.358, "shear_modulus_gpa": 7.523, "electronic_dielectric_constant": 6.395, "hse06_gap_between_levels_at_gamma_ev": 0.978, "failures": [], "structure_from_the_learned_potential": {"cubic_cell_side_angstrom": 14.089, "positions_angstrom": {"As": [[5.796, 8.632, 3.189], [7.374, 1.327, 0.042], [1.485, 12.295, 13.019], [0.723, 5.443, 0.007], [1.771, 3.996, 6.76], [2.438, 8.448, 2.461], [4.5, 7.483, 1.406], [7.669, 10.582, 5.247], [1.899, 0.138, 11.49], [8.013, 11.647, 7.577], [2.279, 2.496, 8.74], [9.561, 10.254, 10.656], [0.631, 7.83, 0.86], [0.225, 1.161, 8.217], [4.685, 13.89, 6.985], [4.557, 10.696, 10.757], [13.901, 13.89, 10.248], [3.065, 3.321, 3.349], [12.918, 8.6, 10.805], [8.484, 9.884, 0.888], [6.244, 3.387, 13.193], [3.781, 3.012, 5.747]], "Ge": [[4.664, 12.642, 4.86], [2.647, 3.194, 12.261], [12.79, 12.307, 1.068], [10.149, 13.56, 10.772], [12.352, 2.861, 6.423], [5.546, 6.363, 8.593], [5.909, 10.519, 1.448], [6.833, 3.168, 4.099], [11.985, 7.243, 8.941], [7.856, 4.096, 7.215], [10.667, 5.055, 0.998], [0.466, 11.536, 9.631], [8.657, 1.581, 12.082], [6.887, 7.855, 10.843], [13.515, 6.588, 2.6], [9.997, 6.475, 11.783], [12.577, 6.539, 6.183], [8.926, 2.692, 1.353], [4.637, 5.282, 5.319], [2.054, 11.419, 6.398], [9.736, 0.772, 7.493], [1.657, 12.215, 3.016], [5.643, 12.014, 8.248], [10.091, 11.1, 2.326]], "S": [[1.805, 10.76, 11.318], [7.503, 7.521, 8.736], [6.83, 2.295, 6.104], [3.248, 13.72, 3.506], [2.564, 13.338, 7.438], [14.08, 7.218, 4.685], [11.294, 8.204, 7.031], [6.708, 5.397, 4.436], [7.919, 13.726, 6.778], [13.322, 12.08, 12.977], [12.535, 10.509, 9.743], [3.877, 10.599, 5.385], [8.725, 2.232, 3.496], [1.103, 1.687, 12.92], [13.759, 6.21, 8.06], [11.421, 5.293, 12.987], [12.703, 2.68, 8.618], [5.072, 12.809, 10.316], [8.001, 14.083, 10.642], [8.457, 4.884, 1.088], [9.266, 2.594, 8.571], [0.338, 13.621, 1.863], [1.127, 10.159, 7.953], [0.078, 4.524, 2.0], [5.804, 4.217, 8.524], [4.569, 10.067, 8.63], [10.147, 11.783, 12.149], [3.21, 5.573, 3.587], [7.922, 6.761, 12.514]], "Se": [[4.684, 2.003, 11.955], [6.786, 12.371, 3.867], [1.774, 4.248, 10.299], [3.035, 4.81, 13.964], [11.047, 13.186, 8.645], [0.364, 2.706, 5.302], [9.962, 11.039, 4.747], [10.664, 13.291, 1.423], [12.356, 10.227, 2.09], [4.247, 7.129, 6.756], [11.124, 4.746, 5.667], [5.011, 8.987, 13.721], [11.322, 2.812, 1.317], [2.712, 10.657, 1.528], [7.889, 3.667, 11.419], [10.408, 5.608, 9.654], [4.667, 7.098, 10.722], [11.182, 0.977, 5.604], [7.275, 10.118, 11.498], [10.886, 8.713, 12.207], [0.334, 11.443, 4.802], [11.016, 1.249, 12.031], [8.016, 8.12, 2.413], [5.208, 2.52, 2.508], [11.156, 6.815, 2.478]]}}, "structure_relaxed_by_dft": {"cubic_cell_side_angstrom": 14.143, "positions_angstrom": {"As": [[5.688, 8.94, 3.033], [7.39, 1.348, 0.011], [1.397, 12.323, 13.141], [0.694, 5.407, 0.04], [1.82, 3.962, 6.874], [2.421, 8.376, 2.474], [4.518, 7.619, 1.287], [7.686, 10.57, 5.33], [1.915, 0.067, 11.589], [8.148, 11.752, 7.571], [2.363, 2.416, 8.811], [9.507, 10.361, 10.628], [0.597, 7.794, 0.864], [0.305, 1.088, 8.258], [4.79, 13.944, 6.873], [4.714, 10.697, 10.687], [13.975, 13.929, 10.313], [3.105, 3.283, 3.48], [12.846, 8.647, 10.773], [8.439, 9.907, 0.954], [6.288, 3.419, 13.23], [3.896, 3.056, 5.856]], "Ge": [[4.653, 12.608, 4.814], [2.69, 3.188, 12.332], [12.768, 12.365, 1.143], [10.202, 13.663, 10.717], [12.527, 2.809, 6.431], [5.594, 6.398, 8.63], [5.943, 10.875, 1.316], [6.889, 3.207, 4.103], [11.943, 7.226, 8.944], [7.946, 4.138, 7.233], [10.668, 5.118, 1.035], [0.449, 11.561, 9.748], [8.674, 1.58, 12.092], [6.892, 7.854, 10.958], [13.513, 6.607, 2.64], [9.952, 6.497, 11.859], [12.621, 6.529, 6.18], [8.944, 2.72, 1.32], [4.677, 5.333, 5.326], [2.081, 11.479, 6.504], [9.859, 0.799, 7.427], [1.555, 12.21, 3.125], [5.781, 12.126, 8.201], [10.062, 11.093, 2.357]], "S": [[1.696, 10.782, 11.47], [7.581, 7.526, 8.866], [6.953, 2.31, 6.112], [3.197, 13.711, 3.515], [2.661, 13.445, 7.423], [14.106, 7.302, 4.7], [11.218, 8.111, 7.013], [6.749, 5.442, 4.425], [8.056, 13.806, 6.681], [13.281, 12.205, 13.094], [12.522, 10.547, 9.685], [3.839, 10.598, 5.409], [8.793, 2.287, 3.483], [1.159, 1.665, 13.0], [13.751, 6.205, 8.092], [11.51, 5.585, 13.142], [12.859, 2.66, 8.639], [5.161, 12.823, 10.294], [8.054, 0.055, 10.56], [8.458, 4.92, 1.09], [9.406, 2.638, 8.509], [0.266, 13.65, 1.979], [1.258, 10.2, 8.119], [0.027, 4.531, 2.06], [5.835, 4.245, 8.516], [4.821, 10.095, 8.568], [10.144, 11.891, 12.104], [3.213, 5.545, 3.608], [7.889, 6.743, 12.648]], "Se": [[4.724, 1.997, 12.016], [6.799, 12.314, 3.841], [1.817, 4.19, 10.346], [3.033, 4.838, 14.018], [11.161, 13.287, 8.615], [0.512, 2.61, 5.361], [9.977, 11.004, 4.78], [10.617, 13.298, 1.452], [12.363, 10.258, 2.11], [4.346, 7.198, 6.765], [11.3, 4.652, 5.585], [4.864, 9.21, 13.685], [11.334, 2.846, 1.181], [2.541, 10.629, 1.622], [7.951, 3.7, 11.462], [10.457, 5.545, 9.777], [4.661, 7.15, 10.747], [11.318, 0.972, 5.549], [7.291, 10.097, 11.705], [10.779, 8.797, 12.142], [0.282, 11.523, 4.99], [11.038, 1.248, 12.081], [7.917, 8.188, 2.519], [5.24, 2.478, 2.581], [11.142, 6.788, 2.626]]}}, "run_times": ["melt and quench on a learned NEP in LAMMPS, and an anneal on PET-MAD-S 1.6, 6 runs (100 atoms): 1,397 to 1,428 s each on 4 vCPUs (AMD EPYC).", "r²SCAN+rVV10 relaxation in VASP, 6 runs (100 atoms): 329 to 1,919 s each on 16 vCPUs (AMD EPYC).", "r²SCAN response to a field in VASP, 4 runs (100 atoms): 1,949 to 3,004 s each on 16 vCPUs (AMD EPYC).", "r²SCAN+rVV10 force constants in VASP, 4 runs (100 atoms): 529 to 1,184 s each on 16 vCPUs (AMD EPYC, Intel Xeon).", "r²SCAN+rVV10 elastic constants in VASP, 6 runs (100 atoms): 561 to 1,494 s each on 16 vCPUs (AMD EPYC, Intel Xeon).", "HSE06 levels in VASP, 4 runs (100 atoms): 161 to 189 s each on 16 vCPUs (AMD EPYC, Intel Xeon).", "r²SCAN optical spectrum in VASP, 4 runs (100 atoms): 459 to 849 s each on 16 vCPUs (AMD EPYC)."]}